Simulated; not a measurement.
{"formula": "Nb4V2C3P3", "space_group": "C2/c", "property": "relaxed structure and formation energy", "method": {"name": "r²SCAN", "program": "dft", "known_error": "On compounds other than oxides and halides in our tests, it missed measured formation enthalpies by 0.06 eV per atom and volumes by 1.6% on average. Its competing phases and elements may have used any of our builds. Put on one zero, their energies agreed within 0.13 meV per atom in nine of ten, but about one magnetic run in fifty ended in another state."}, "notes": ["A learned potential took the relaxation's first steps, and DFT finished it. No distortion of lower symmetry was looked for, except any that an order of spins or orbitals brings, so the crystal may be unstable against one.", "The hull is built from a list of measured and predicted phases of these elements, in the same method. Most of those were relaxed by a learned potential and then loosely by DFT, which in a few left the potential's cell as it was.", "In our tests the cohesive energies of 22 transition metals missed by 0.4 eV per atom on average, and a compound carries its elements' errors in proportion.", "The states at the Fermi level are averaged over about 0.1 eV.", "A label such as Nb1 counts that element's sites, in the structure's order.", "Our list of phases has no other structure of this formula, so none was compared."], "structure": {"cell": {"a": 9.695, "b": 5.595, "c": 11.791, "beta": 105.86}, "sites": [["Nb", "8f", 0.1169, 0.0855, 0.1016], ["Nb", "8f", 0.2172, 0.082, 0.3985], ["V", "8f", 0.0498, 0.4186, 0.9066], ["C", "4c", 0.25, 0.25, 0], ["C", "8f", 0.0815, 0.256, 0.5], ["P", "4e", 0, 0.8939, 0.25], ["P", "8f", 0.1553, 0.4278, 0.2501]], "relaxed_in": "r²SCAN", "before_relaxation": {"source": "a calculated one from the Open Quantum Materials Database", "space_group": "C2/c", "cell": {"a": 9.681, "b": 5.588, "c": 11.898, "beta": 105.7}, "sites": [["Nb", "8f", 0.1172, 0.0845, 0.1024], ["Nb", "8f", 0.2163, 0.0829, 0.3975], ["V", "8f", 0.0515, 0.4176, 0.9083], ["C", "4c", 0.25, 0.25, 0], ["C", "8f", 0.0814, 0.2563, 0.5], ["P", "4e", 0, 0.8904, 0.25], ["P", "8f", 0.1536, 0.43, 0.2501]]}}, "values": {"formation_energy_eV_per_atom": -0.825, "energy_above_hull_meV_per_atom": 55, "cohesive_energy_eV_per_atom": 6.5, "band_gap_eV": 0.0, "states_at_fermi_level_per_eV_per_atom": 0.39, "unenhanced_sommerfeld_coefficient_mJ_per_K2_per_mol_of_atoms": 0.92, "density_g_per_cm3": 6.5, "volume_Å3_per_atom": 12.82, "magnetic_order": "none", "dimensions_of_bonding": 3, "is_polar": false, "nearest_neighbours_Å": {"V–C": 2.1, "Nb–C": 2.19, "V–P": 2.47}, "neighbours": {"Nb1 and Nb2": "3 C at 2.19 to 2.23 Å, 3 P at 2.55 to 2.57 Å, 4 V at 2.89 to 3.26 Å and 6 Nb at 2.97 to 3.37 Å [NbC₃P₃ octahedron, angles 81 to 96°]", "V": "3 C (1 at 2.10, 1 at 2.11 and 1 at 2.17 Å), 3 P (1 at 2.47 and 2 at 2.49 Å), 1 V at 2.79 Å and 8 Nb at 2.89 to 3.26 Å [VC₃P₃ octahedron, angles 74 to 98°]", "C1": "2 V at 2.17 Å and 4 Nb at 2.19 Å", "C2": "2 V at 2.10 and 2.11 Å and 4 Nb (2 at 2.19 and 2 at 2.23 Å)", "P1 and P2": "2 V at 2.47 to 2.49 Å and 4 Nb at 2.55 to 2.57 Å"}, "lowest_mixture_of_other_formulas": [{"formula": "Nb3CP2", "space_group": "P6_3/mmc", "share_of_atoms": 0.5, "formation_energy_eV_per_atom": -0.986, "structure_is_from": "our own calculations"}, {"formula": "V6C5", "space_group": "P3_112", "share_of_atoms": 0.306, "formation_energy_eV_per_atom": -0.662, "structure_is_from": "the Materials Project"}, {"formula": "NbP", "space_group": "I4_1md", "share_of_atoms": 0.167, "formation_energy_eV_per_atom": -1.107, "structure_is_from": "the Materials Project"}, {"formula": "C", "share_of_atoms": 0.028}], "energy_above_that_mixture_meV_per_atom": 55}, "notes_on_the_results": {"notes": ["Through its 3 C and 3 P, each Nb shares a face with 1 Nb, edges with 5 Nb and 4 V, and corners with 5 Nb (Nb–C/P–Nb 131 to 180°) and 4 V. Through its 3 C and 3 P, V shares a face with 1 V, edges with 8 Nb and 1 V, and corners with 8 Nb and 1 V (V–C–V 180°).", "The formation energy is relative to bcc Nb, bcc V, graphite and black P (measured enthalpies usually start from red P or else from white P, which lies higher).", "No lower state came from starting with parallel or opposed spins. The first, coarse run had moments, which died in the relaxation."]}, "run_times": {"relaxation_and_ground_state": ["The learned potential PET-OMat, first guess at the structure, which DFT may not use (24 atoms): 7 s on 4 vCPUs (Intel Xeon).", "r²SCAN single point (24 atoms, 32 k-points, spin-polarised): 23 s on 4 vCPUs (AMD EPYC).", "r²SCAN single point, 11 runs: from 9 s (24 atoms, 120 k-points, spin-polarised, light settings) to 1.7 min (48 atoms, 60 k-points, spin-polarised, light settings) on 16 vCPUs, summing to 5.2 min.", "r²SCAN relaxation, 2 runs (24 atoms, 144 k-points, spin-polarised, 8 steps): 71 to 79 s each on 16 vCPUs (Intel Xeon).", "r²SCAN single point with band energies (24 atoms, 144 k-points, bands at 219 k-points): 25 s on 16 vCPUs (AMD EPYC).", "Together these used 2.2 vCPU-hours."]}}